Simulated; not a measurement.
{"formula": "SnGeSe2", "space_group": "P2_1/m", "property": "one free layer's structure and bands, and the energy to peel it off the crystal", "method": {"name": "r²SCAN+rVV10, with HSE06 for the gap that is marked so", "program": "dft", "known_error": "In our tests its exfoliation energies lay within the wide scatter of measurements for three crystals and 35% under the one measurement for a fourth, the gaps of 11 monolayers were on average a fifth narrower than tunnelling spectra give on a substrate (which itself narrows them), and the ionisation energies of three dichalcogenides were within 0.15 eV of the usual values on a substrate, so that with the narrow gaps their affinities came out 0.4 to 0.6 eV too large, while wide-gap BN's ionisation energy was 1.5 eV too small. Those tests were all without HSE06."}, "notes": ["X lies along the layer's a, and Y along its b.", "The layer is polar, so its ionisation energies and affinities are for its lower face and then its upper one, by the heights in its structure.", "The layer's other figures leave out spin–orbit coupling.", "The layer was relaxed with about 14 Å of vacuum between its images, keeping its symmetry, and wasn't tested for distortions or unstable vibrations. Its cell is converged to about 0.3% by its stress, with any steps made between relaxations in fixed cells.", "The space group and the ground state are the bulk crystal's, as are the sizes of the errors in the later notes, though their warnings about the method hold for the layer too."], "caution": "Some of these results are doubtful; see the notes after them.", "structure": {"free_layer": {"layer_group_in_its_standard_setting": "pm11", "cell": {"a": 3.95, "b": 4.605, "gamma": 90.0}, "columns": ["element", "x", "y", "height_Å"], "atoms": [["Sn", 0.0, 0.2059, 1.387], ["Ge", 0.5, 0.6896, -1.387], ["Se", 0.0, 0.3199, -1.261], ["Se", 0.5, 0.7942, 1.082]], "relaxed_in": "r²SCAN+rVV10"}, "bulk_crystal": {"cell": {"a": 4.562, "b": 3.962, "c": 11.282, "beta": 90.44}, "sites": [["Sn", "2e", 0.1061, 0.25, 0.1223], ["Ge", "2e", 0.3724, 0.25, 0.6207], ["Se", "2e", -0.0072, 0.25, 0.3603], ["Se", "2e", 0.4847, 0.25, 0.8444]], "relaxed_in": "r²SCAN+rVV10", "starting_structure": "a calculated one from the Open Quantum Materials Database"}}, "values": {"exfoliation_energy_meV_per_Å2": 30.8, "exfoliation_energy_meV_per_atom": 139, "layer_band_gap_eV": 1.35, "layer_gap_is_direct": false, "layer_least_direct_gap_eV": 1.73, "layer_valence_top_at": "a point 0.8 of the way from Γ to Y", "layer_conduction_bottom_at": "X", "layer_band_gap_hse06_eV": 1.6, "layer_band_gap_with_spin_orbit_eV": 1.31, "layer_ionisation_energy_eV": [5.06, 4.67], "layer_electron_affinity_eV": [3.71, 3.32], "layer_step_in_vacuum_level_eV": 0.39, "layer_magnetic_order": "none", "layer_thickness_between_outermost_nuclei_Å": 2.77, "layer_strain_when_freed_percent": {"least": -0.3, "greatest": 0.9}, "layer_spacing_in_the_crystal_Å": 5.64, "shortest_contact_between_layers_Å": 3.4}, "ground_state": {"method": "r²SCAN+rVV10", "program": "dft", "energy_above_hull_meV_per_atom": 29, "magnetic_order": "none"}, "notes_on_the_results": {"notes": ["Where the edges lie is less sure than the gap, since other valleys may come close.", "In HSE06, by the DFT code, at the same positions and without spin–orbit coupling or a dipole correction, the layer's gap is 1.60 eV, indirect by 0.42 eV. The crystal's gap in HSE06 is 0.98 eV.", "In the DFT code's r²SCAN+rVV10, with no dipole correction, the layer's gap is 1.31 eV with spin–orbit coupling and 1.35 eV without.", "The shortest contact between the crystal's layers is Ge–Se, which may be partly a chemical bond, unlike those in the van der Waals crystals of our tests.", "The remaining notes are on the crystal's structure and ground state.", "Another structure of this formula, one from the Materials Project in space group Pmc2_1, lies 8 meV per atom below the crystal.", "At its size, the gap in r²SCAN+rVV10 is typically 20 to 40% too narrow, by our tests, and can be under half the real one."]}, "run_times": {"this_property": ["r²SCAN+rVV10 single point, 12 runs: from 8 s (4 atoms, 30 k-points, cell with vacuum) to 32 s (8 atoms, 224 k-points) on 4 vCPUs, summing to 4.2 min.", "r²SCAN+rVV10 single point, 2 runs (8 atoms, 224 k-points): 11 to 12 s each on 16 vCPUs (AMD EPYC).", "r²SCAN+rVV10 relaxation in a fixed cell, 4 runs (4 atoms, 56 k-points, cell with vacuum): from 15 s (4 steps) to 23 s (6 steps) on 4 vCPUs (AMD EPYC), summing to 80 s.", "r²SCAN+rVV10 single point with band energies, 12 runs (4 atoms, 30 k-points, cell with vacuum): from 13 s (bands at 30 k-points) to 23 s (bands at 70 k-points) on 4 vCPUs, summing to 3.2 min.", "HSE06 single point with band energies, 2 runs: 20 s (4 atoms, 70 k-points, bands at 5 k-points) and 20 s (8 atoms, 72 k-points, bands at 7 k-points) on 16 vCPUs (AMD EPYC).", "r²SCAN+rVV10+SOC single point with band energies (4 atoms, 24 k-points, bands at 15 k-points, cell with vacuum): 7 s on 16 vCPUs (AMD EPYC).", "Together these used 53 vCPU-minutes."]}}